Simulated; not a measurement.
{"reaction": "[Pd(CH₃N₅)(OH)(H₂O)₂]⁺ + CH₂N₅⁻ ⇌ [Pd(CH₂N₅)(CH₃N₅)(OH)(H₂O)] + H₂O", "what": "Binding of CH₂N₅⁻, to give Pd(II) with 2 × 5-aminotetrazolate, at a net charge of 0", "ligand": {"name": "5-aminotetrazolate", "as_a_neutral_molecule": "CH₃N₅", "SMILES_without_its_movable_protons,_and_with_its_donors_numbered": "Nc1[n-:1][n:2][n:3][n:4]1"}, "about": "An equilibrium in water at 25 °C and infinite dilution, of the sort that decides what wet etches, cleans and polishes dissolve and keep in solution. A complex here has one central atom, and is given in its lowest form found, with whatever number of bound waters that has. Ions and ligands are crossed to fill series, so many of these species would really precipitate, polymerise or react further, or form too slowly to be seen, and none of that is considered.", "series": ["Binding of CH₂N₅⁻, to give M(II) with 2 × 5-aminotetrazolate, at a net charge of 0", "Binding of L, with a charge of −1, to give Pd(II) with 2 × L, at a net charge of 0", "Binding of CH₂N₅⁻, to give Pd(II) with n × 5-aminotetrazolate, at a net charge of +2 − n"], "method": {"solvent": "There are two models of the water, both inside a continuum. The fuller one gives each solute 12 explicit outer waters, beyond any that are bound to its centre. The other has no outer waters. The continuum has no hydrogen bonds, and hydrates small or highly charged ions too weakly, so without outer waters a reaction that neutralises charge is often too favourable by many powers of ten.", "structures": "The learned potential OrbMol-v2, with a cheap continuum and corrections from DFT, searched the number of bound waters, the donors, the protons' places, the shape and the conformation. The lowest forms were then relaxed in B3LYP-D4 by PySCF, in C-PCM water with SMD's radii, with def2-SVP on H to F, def2-TZVP on heavier atoms (less the main groups' f functions), and diffuse functions on N, chalcogens and halogens. They were ranked by their free energy in ωB97M-V, the main method, less 8 kJ/mol for each bound water, which is our estimate of its gain from outer waters. The lowest was given outer waters, as were any close second and any likely form with one or two more bound waters, which may last only among outer ones. The lowest of those was then taken, by that method and the potential's vibrations, or by DFT's own where those were in doubt. It's used in every method. The model with no outer waters uses the form from which that cluster was begun, which needn't be its own lowest. Except under its clusters, a species is described below as it is with no outer waters.", "outer_waters": "The learned potential searched about 250 arrangements of the outer waters on that form, and B3LYP-D4 relaxed the whole of the likeliest cluster in which the solute keeps its protons and ligands. Its vibrations are from one-sided differences of DFT's forces, less the potential's estimate of their anharmonic error. A solute X has the chemical potential of X(H₂O)₁₂, less that of (H₂O)₁₂ at a twelfth of the liquid's concentration. One minimum so stands for the liquid's many arrangements. Bound waters may come off as it relaxes, which leaves more than 12 outer ones, and those further ones are subtracted at water's own chemical potential. The solute's conformation isn't searched again among the waters, so it may keep an inner hydrogen bond that they would really open. A free ligand, or an ion with only water's ligands, usually has the mean of two or three independent searches. Any CCSD(T) value with outer waters is ωB97M-V's, plus what CCSD(T) changes in the reaction without them, in which each proton is for this counted as H₃O⁺ less H₂O. There is none if a species has another form among the waters.", "free_energies": "All methods share the terms for nuclear motion: a rigid rotor with B3LYP-D4's unscaled harmonic vibrations, from differences of its forces, with Grimme's free-rotor entropy for modes under about 100 cm⁻¹. Small imaginary wavenumbers, which waters' nearly free turns often give, count as real. The terms include the spin's multiplicity and the symmetry number, which for a complex and its clusters is that of its donors on the nearest ideal polyhedron, halved if it's chiral and its ligand isn't. A linear complex has the whole molecule's, if that is larger. Other forms, conformers and orbital degeneracy aren't counted. Solutes are at 1 mol/L, and water is the pure liquid.", "energies": "Final energies are single points by PySCF, in the def2-TZVPD basis with density fitting, in SMD's continuum of water at 25 °C, with SMD18's radii for Br and I and at least 2 Å for each metal. Elements past Kr have def2's scalar-relativistic core potentials, and there is no other relativity, no spin–orbit coupling and no counterpoise correction. The second continuum is C-PCM, with 1.2 times the van der Waals radii (1.32 Å for H, and at least 2.4 Å for metals) and no surface tensions. The values in a vacuum are on the same structures. There most ions with two or more negative charges don't bind their last electrons, which only the basis holds in. CCSD(T) is a composite estimate of its basis limit in a vacuum, with ωB97M-V's solvation energy added: Hartree–Fock in quadruple zeta, MP2's correlation extrapolated from triple and quadruple zeta (both by PySCF), and Psi4's DLPNO-CCSD(T) less its local MP2 in triple zeta, with its normal cut-offs, but for a tight one on pairs and looser ones on triples. The bases are jun-cc-pV(n+d)Z for H, B to F and Al to Cl, cc-pwCVnZ for the d block, and aug-cc-pwCVnZ less its highest diffuse shell for the heavier p block, with core potentials from Cu on. The d block's outer cores and the heavier p block's d shells are correlated, and other cores are frozen. On 14 small reactions of ours, the local approximation was 0.014 eV (0.6% of their mean size) from canonical CCSD(T) on average, and at most 0.04 eV (3%), and bound every complex a little too weakly.", "water": "With outer waters, a water molecule's chemical potential is the step from (H₂O)₁₂ to (H₂O)₁₃, by the means of about 16 searches of each. Without them, it's that of one molecule in the continuum, at 55.34 mol/L.", "properties": "Charges, spins and Wiberg's bond orders are of ωB97M-V's orbitals in SMD, in intrinsic atomic orbitals that are built on the free atoms' Hartree–Fock orbitals. The frontier levels are that calculation's too, where the lowest empty one is often a diffuse state, and the dipole is about the centre of mass.", "tests": "Of 464 species that were searched again with twice the starts, 13 came out over 14 kJ/mol lower with outer waters, which is 2.5 powers of ten in a constant, and 13 as much higher. The largest fall was 25 kJ/mol. Of 925 searches of outer waters on ions that had several, 1 ended over 25 kJ/mol above their middle one, or the lower of two. Such a stray is left out, but wouldn't be noticed in a complex with a ligand, which nearly always has only one. In 189 reactions with no outer waters, ωB97M-V/def2-QZVPPD was 2.9 kJ/mol from the main method on average (4.2% of their free energies' mean size). In 189 reactions with no outer waters, ωB97M-V by Psi4 was 0.9 kJ/mol from the main method on average (1.3% of their free energies' mean size).", "runs": "The runs below include those on rival forms, whose warnings needn't apply to the forms that are used."}, "results": [{"model": "with 12 outer waters", "equation": "[Pd(CH₃N₅)(OH)(H₂O)₂]⁺ + CH₂N₅⁻ ⇌ [Pd(CH₂N₅)(CH₃N₅)(OH)(H₂O)] + H₂O", "known_error": "Against 553 binding constants that were measured, or follow from measured constants, ωB97M-V's values with 12 outer waters were 2.5 powers of ten off on average (50% of their mean size), with a mean error of +1.8. The other methods' average misses were: PBE0-D3(BJ) 3.3, r²SCAN-D4 2.9, CCSD(T) 2.5 (on 131). Between like-charged cases that differ only in the ion or the ligand, the 2741 changes were off by 67% of their measured mean size, and 92% of the 1754 of a power of ten or more had the right sign. Within one oxidation state, the 2708 changes were off by 67% of their measured mean size, and 92% of the 1736 of a power of ten or more had the right sign. The check of ωB97M-V, whose marks were 2 powers of ten, 50% and 85%, was missed. For the 270 with a ligand that we class, like this one, as binding by one donor, the mean error was +0.3, with a standard deviation of 1.9. For the 47 with this case's charges, the mean error was +0.0, with a standard deviation of 2.1. For the 11 with this ion, the mean error was +0.3, with a standard deviation of 1.9. Too few have this ligand to give an error for those.", "scatter": "Independent searches of one solute's outer waters scatter by about 6 kJ/mol, which here is a standard deviation of about 1.5 in the value.", "log₁₀ K of binding": {"ωB97M-V": 8.3, "PBE0-D3(BJ)": 8.3, "r²SCAN-D4": 9.4, "CCSD(T)": 9.0}, "agreement": "The 4 methods agree in sign, and span 1.1, or 13% of ωB97M-V's value. They share the structures and the model of the water, whose errors aren't in that spread."}, {"model": "with no outer waters", "equation": "[Pd(CH₃N₅)(OH)(H₂O)₂]⁺ + CH₂N₅⁻ ⇌ [Pd(CH₂N₅)(CH₃N₅)(OH)(H₂O)] + H₂O", "known_error": "Against 553 binding constants that were measured, or follow from measured constants, ωB97M-V's values with no outer waters were 9.3 powers of ten off on average (185% of their mean size), with a mean error of +9.3. The other methods' average misses were: PBE0-D3(BJ) 10.0, r²SCAN-D4 10.1, LC-ωPBE-D3(BJ) 10.4, CCSD(T) 9.1 (on 188). Between like-charged cases that differ only in the ion or the ligand, the 2741 changes were off by 121% of their measured mean size, and 93% of the 1754 of a power of ten or more had the right sign. Within one oxidation state, the 2708 changes were off by 120% of their measured mean size, and 93% of the 1736 of a power of ten or more had the right sign. The check of ωB97M-V, whose marks were 2 powers of ten, 50% and 85%, was missed. For the 270 with a ligand that we class, like this one, as binding by one donor, the mean error was +6.9, with a standard deviation of 5.1. For the 47 with this case's charges, the mean error was +7.4, with a standard deviation of 4.2. For the 11 with this ion, the mean error was +6.0, with a standard deviation of 3.2. Too few have this ligand to give an error for those.", "log₁₀ K of binding": {"ωB97M-V": 11.6, "PBE0-D3(BJ)": 13.0, "r²SCAN-D4": 13.4, "LC-ωPBE-D3(BJ)": 12.8, "CCSD(T)": 12.2}, "agreement": "The 5 methods agree in sign, and span 1.8, or 16% of ωB97M-V's value. They share the structures and the model of the water, whose errors aren't in that spread.", "in_another_continuum": {"ωB97M-V in C-PCM": 13.0}}], "free_energy's_parts_kJ_per_mol": {"ωB97M-V energy in a vacuum": -508.4, "ωB97M-V SMD solvation": 415.9, "B3LYP-D4 nuclear motion, with spin and symmetry": 26.5, "total with no outer waters": -66.0, "ωB97M-V change to the model with outer waters": 18.5, "total with 12 outer waters": -47.5}, "species": [{"species": "[Pd(CH₃N₅)(OH)(H₂O)₂]⁺", "spin": "singlet", "spins_tried": ["singlet"], "coordination_number": 4, "shape": "square planar", "opposite_each_other": ["H₂O and OH", "H₂O and ring N (like atom 1) of CH₃N₅"], "bonds_to_the_centre": [{"donor": "ring N (like atom 1) of CH₃N₅", "B3LYP-D4_lengths_Å": [2.003], "ωB97M-V_bond_orders": [0.43]}, {"donor": "OH", "B3LYP-D4_lengths_Å": [1.976], "ωB97M-V_bond_orders": [0.53]}, {"donor": "H₂O", "B3LYP-D4_lengths_Å": [2.084, 2.102], "ωB97M-V_bond_orders": [0.25, 0.24]}], "ωB97M-V_charges_e": {"Pd": 0.97, "CH₃N₅": 0.25, "H₂O, on average": 0.16, "OH": -0.54}, "the_ligands'_movable_protons_are_on": {"ring N (like atom 1)": 1}, "most_positive_proton": {"on": "O", "ωB97M-V_charge_e": 0.447, "B3LYP-D4_bond_length_Å": 0.974}, "ωB97M-V_levels_eV": {"highest filled": -9.538, "lowest empty": -0.045}, "ωB97M-V_dipole_D": 2.52, "ωB97M-V_SMD_solvation_energy_kJ_per_mol": -294.4, "CCSD_T1_diagnostic": 0.018, "B3LYP-D4_zero_point_energy_kJ_per_mol": 342.1, "symmetry_number": 1, "searched": {"relaxations by the learned potential": 660, "constitutions ranked by DFT": 58, "forms that DFT began to relax": 9}, "its_clusters_with_outer_waters": [{"hydrogen_bonds_given_to_the_outer_waters": 6, "hydrogen_bonds_taken_from_them": 4, "ωB97M-V_charge_on_them_e": 0.26, "B3LYP-D4_bonds_to_the_centre_Å": {"ring N (like atom 1) of CH₃N₅": [2.009], "OH": [1.992], "H₂O": [2.07, 2.085]}, "ωB97M-V_chemical_potential_less_that_with_no_outer_waters_kJ_per_mol": -11.2}]}, {"species": "CH₂N₅⁻", "spin": "singlet", "most_positive_proton": {"on": "N", "ωB97M-V_charge_e": 0.323, "B3LYP-D4_bond_length_Å": 1.018}, "ωB97M-V_most_negative_donor's_charge_e": -0.46, "ωB97M-V_levels_eV": {"highest filled": -8.246, "lowest empty": 1.527}, "ωB97M-V_dipole_D": 6.86, "ωB97M-V_SMD_solvation_energy_kJ_per_mol": -283.6, "CCSD_T1_diagnostic": 0.0136, "B3LYP-D4_zero_point_energy_kJ_per_mol": 131.9, "symmetry_number": 1, "searched": {"relaxations by the learned potential": 176, "constitutions ranked by DFT": 1, "forms that DFT began to relax": 3}, "its_clusters_with_outer_waters": [{"hydrogen_bonds_given_to_the_outer_waters": 1, "hydrogen_bonds_taken_from_them": 5, "ωB97M-V_charge_on_them_e": -0.41, "ωB97M-V_chemical_potential_less_that_with_no_outer_waters_kJ_per_mol": 4.0}, {"hydrogen_bonds_given_to_the_outer_waters": 1, "hydrogen_bonds_taken_from_them": 6, "ωB97M-V_charge_on_them_e": -0.39, "ωB97M-V_chemical_potential_less_that_with_no_outer_waters_kJ_per_mol": 0.6}, {"hydrogen_bonds_given_to_the_outer_waters": 2, "hydrogen_bonds_taken_from_them": 6, "ωB97M-V_charge_on_them_e": -0.38, "ωB97M-V_chemical_potential_less_that_with_no_outer_waters_kJ_per_mol": 3.7}]}, {"species": "[Pd(CH₂N₅)(CH₃N₅)(OH)(H₂O)]", "spin": "singlet", "spins_tried": ["singlet"], "coordination_number": 4, "shape": "square planar", "opposite_each_other": ["H₂O and OH", "ring N (like atom 1) of CH₃N₅ and ring N (like atom 2) of CH₂N₅"], "bonds_to_the_centre": [{"donor": "ring N (like atom 2) of CH₂N₅", "B3LYP-D4_lengths_Å": [2.0], "ωB97M-V_bond_orders": [0.4]}, {"donor": "ring N (like atom 1) of CH₃N₅", "B3LYP-D4_lengths_Å": [2.039], "ωB97M-V_bond_orders": [0.34]}, {"donor": "OH", "B3LYP-D4_lengths_Å": [1.983], "ωB97M-V_bond_orders": [0.5]}, {"donor": "H₂O", "B3LYP-D4_lengths_Å": [2.107], "ωB97M-V_bond_orders": [0.24]}], "ωB97M-V_charges_e": {"Pd": 0.92, "CH₃N₅": 0.19, "CH₂N₅": -0.64, "OH": -0.58, "H₂O": 0.11}, "the_ligands'_movable_protons_are_on": {"ring N (like atom 1)": 1}, "most_positive_proton": {"on": "O", "ωB97M-V_charge_e": 0.437, "B3LYP-D4_bond_length_Å": 0.973}, "ωB97M-V_levels_eV": {"highest filled": -8.713, "lowest empty": 0.356}, "ωB97M-V_dipole_D": 9.81, "ωB97M-V_SMD_solvation_energy_kJ_per_mol": -131.4, "CCSD_T1_diagnostic": 0.0174, "B3LYP-D4_zero_point_energy_kJ_per_mol": 416.5, "symmetry_number": 1, "searched": {"relaxations by the learned potential": 308, "constitutions ranked by DFT": 32, "forms that DFT began to relax": 9}, "other_forms": [{"form": "[Pd(CH₂N₅)(CH₃N₅)(OH)(H₂O)]", "spin": "singlet", "shape": "square planar", "donors": {"ring N (like atom 1) of CH₃N₅": 1, "ring N (like atom 1) of CH₂N₅": 1, "H₂O": 1, "OH": 1}, "the_ligands'_movable_protons_are_on": {"ring N (like atom 1)": 1}, "free_energy_above_it_with_no_outer_waters_kJ_per_mol": {"ωB97M-V": 0.0, "PBE0-D3(BJ)": -0.5, "r²SCAN-D4": 1.7, "LC-ωPBE-D3(BJ)": 0.6}}, {"form": "[Pd(CH₂N₅)₂(H₂O)₂]", "spin": "singlet", "shape": "square planar", "donors": {"ring N (like atom 2) of CH₂N₅": 1, "ring N (like atom 1) of CH₂N₅": 1, "H₂O": 2}, "free_energy_above_it_with_no_outer_waters_kJ_per_mol": {"ωB97M-V": 2.6, "PBE0-D3(BJ)": 1.8, "r²SCAN-D4": 5.9, "LC-ωPBE-D3(BJ)": 5.8}}], "B3LYP-D4_harmonic_wavenumbers_cm⁻¹": "26 40 56 64 114 149 164 184 212 219 249 262 299 309 315 332 336 345 353 397 453 465 531 533 578 656 668 682 706 750 762 771 776 890 978 1043 1054 1070 1096 1101 1113 1150 1194 1214 1254 1326 1351 1463 1466 1495 1540 1552 1563 1621 1703 3274 3411 3553 3581 3637 3657 3756 3767", "B3LYP-D4_atoms_Å": "Pd 0.000 0.000 0.000; N 2.203 -2.622 -0.649; C 1.068 -2.893 -0.012; N 0.107 -2.010 0.325; N -0.861 -2.688 0.983; N -0.556 -3.922 1.073; N 0.641 -4.082 0.463; H 2.801 -3.382 -0.960; H 2.256 -1.687 -1.082; N -1.549 5.036 0.410; C -0.870 3.935 -0.040; N -1.077 2.684 0.390; N -0.151 1.975 -0.273; N 0.572 2.726 -1.051; N 0.144 3.982 -0.931; H -1.526 5.842 -0.210; H -2.470 4.853 0.801; O 1.372 -0.150 -1.424; O -1.433 0.247 1.524; H 1.090 -4.996 0.404; H 1.614 0.756 -1.675; H -2.225 -0.307 1.411; H -1.716 1.189 1.413", "forms_compared_with_outer_waters": {"about": "Each is from its own search, and as DFT left it. Their free energies are by ωB97M-V and the learned potential's vibrations, and are unsure by about 10 kJ/mol. ", "forms": [{"form": "[Pd(CH₂N₅)(CH₃N₅)(OH)(H₂O)]", "spin": "singlet", "shape": "square planar", "donors": {"ring N (like atom 1) of CH₃N₅": 1, "ring N (like atom 2) of CH₂N₅": 1, "OH": 1, "H₂O": 1}, "the_ligands'_movable_protons_are_on": {"ring N (like atom 1)": 1}, "free_energy_kJ_per_mol": 0}, {"form": "[Pd(CH₂N₅)(CH₃N₅)(OH)(H₂O)]", "spin": "singlet", "shape": "square planar", "donors": {"ring N (like atom 1) of CH₃N₅": 1, "ring N (like atom 1) of CH₂N₅": 1, "H₂O": 1, "OH": 1}, "the_ligands'_movable_protons_are_on": {"ring N (like atom 1)": 1}, "free_energy_kJ_per_mol": 2}]}, "its_clusters_with_outer_waters": [{"hydrogen_bonds_given_to_the_outer_waters": 4, "hydrogen_bonds_taken_from_them": 4, "ωB97M-V_charge_on_them_e": 0.0, "B3LYP-D4_bonds_to_the_centre_Å": {"ring N (like atom 2) of CH₂N₅": [2.019], "ring N (like atom 1) of CH₃N₅": [2.048], "OH": [1.996], "H₂O": [2.088]}, "ωB97M-V_chemical_potential_less_that_with_no_outer_waters_kJ_per_mol": 1.0}], "the_first_cluster's_B3LYP-D4_atoms_Å": "Pd 0.000 0.000 0.000; N 1.986 -2.617 -1.139; C 0.783 -2.910 -0.649; N -0.133 -2.036 -0.180; N -1.198 -2.761 0.233; N -0.987 -4.007 0.054; N 0.238 -4.133 -0.490; H 2.537 -3.353 -1.589; H 2.084 -1.630 -1.420; N -1.164 4.905 1.594; C -0.554 3.904 0.892; N -0.786 2.598 1.067; N 0.058 2.007 0.210; N 0.766 2.882 -0.439; N 0.409 4.099 -0.033; H -1.125 5.826 1.164; H -2.071 4.675 1.992; O 1.269 0.017 -1.541; O -1.325 0.031 1.613; H 0.648 -5.068 -0.752; H 2.018 0.614 -1.334; H -2.222 -0.354 1.362; H -1.460 0.999 1.761; O 0.039 1.199 -3.521; H -0.432 0.510 -4.013; H 0.501 0.725 -2.754; O 0.002 5.597 -2.387; H 0.252 5.211 -1.516; H 0.800 5.490 -2.956; O 3.353 1.948 -1.102; H 2.520 2.458 -0.998; H 3.662 2.111 -2.023; O -3.361 2.811 -1.167; H -2.701 3.078 -1.865; H -4.156 3.328 -1.362; O 2.143 5.209 -4.100; H 3.001 5.212 -3.649; H 2.031 4.283 -4.421; O 1.843 2.603 -4.946; H 1.719 2.431 -5.891; H 1.160 2.057 -4.470; O 4.273 2.298 -3.711; H 3.438 2.346 -4.238; H 4.704 1.479 -3.996; O 1.518 -6.424 -1.229; H 2.259 -5.985 -1.709; H 1.061 -6.962 -1.894; O -3.503 -1.181 0.795; H -2.895 -1.916 0.561; H -3.679 -0.719 -0.064; O -1.579 3.421 -3.091; H -1.003 4.192 -2.870; H -0.977 2.649 -3.197; O 3.487 -4.864 -2.374; H 4.397 -5.029 -2.079; H 3.540 -4.850 -3.343; O -3.798 0.152 -1.562; H -3.671 1.128 -1.428; H -4.654 0.068 -2.007"}], "run_times": ["a search by a learned potential (OrbMol-v2, with a cheap continuum), with single points by B3LYP-D4 in C-PCM water in PySCF (21 atoms): 152 s on 16 vCPUs (Intel Xeon).", "relaxation of the likeliest forms by B3LYP-D4 in C-PCM water, in PySCF, 2 runs (18 to 23 atoms): 527 to 1,285 s each on 8 vCPUs (AMD EPYC, Intel Xeon).", "a search by a learned potential (OrbMol-v2, with a cheap continuum), with single points and forces by B3LYP-D4 in C-PCM water in PySCF, 3 runs (21 to 26 atoms): 398 to 1,219 s each on 16 vCPUs (AMD EPYC).", "a search by a learned potential (OrbMol-v2, with a cheap continuum), with single points by B3LYP-D4 in C-PCM water in PySCF, 2 runs (3 to 8 atoms): 18 to 96 s each on 8 vCPUs (AMD EPYC).", "relaxation of the likeliest forms by B3LYP-D4 in C-PCM water, in PySCF, 2 runs (3 to 8 atoms): 17 to 67 s each on 4 vCPUs (AMD EPYC).", "vibrations by B3LYP-D4 in C-PCM water, in PySCF, 2 runs (3 to 8 atoms): 5 to 66 s each on 4 vCPUs (AMD EPYC).", "def2-TZVPD single points in PySCF, in four functionals in SMD water, and in ωB97M-V also in C-PCM and a vacuum, 5 runs (3 to 18 atoms): 11 to 578 s each on 4 vCPUs (AMD EPYC, Intel Xeon).", "vibrations by B3LYP-D4 in C-PCM water, in PySCF, 4 runs (18 to 23 atoms): 328 to 1,146 s each on 16 vCPUs (AMD EPYC).", "a search of outer waters by a learned potential (OrbMol-v2, with a cheap continuum), 6 runs (44 to 59 atoms): 732 to 1,510 s each on 32 vCPUs (AMD EPYC, Intel Xeon).", "relaxation with outer waters by B3LYP-D4 in C-PCM water, in PySCF, 4 runs (44 to 54 atoms): 413 to 615 s each on 16 vCPUs (AMD EPYC, Intel Xeon).", "vibrations with outer waters by B3LYP-D4 in C-PCM water, in PySCF, 8 runs (44 to 59 atoms): 1,327 to 3,265 s each on 32 vCPUs (AMD EPYC, Intel Xeon).", "def2-TZVPD single points in PySCF, in three functionals in SMD water, 3 runs (54 to 59 atoms): 1,235 to 1,877 s each on 32 vCPUs (AMD EPYC, Intel Xeon).", "def2-TZVPD single points in PySCF, in three functionals in SMD water, 3 runs (44 atoms): 691 to 751 s each on 16 vCPUs (Intel Xeon).", "def2-TZVPD single points in PySCF, in four functionals in SMD water, and in ωB97M-V also in C-PCM and a vacuum, 4 runs (23 atoms): 610 to 876 s each on 8 vCPUs (AMD EPYC, Intel Xeon).", "relaxation with outer waters by B3LYP-D4 in C-PCM water, in PySCF, 2 runs (59 atoms): 980 to 996 s each on 32 vCPUs (AMD EPYC)."]}